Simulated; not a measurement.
{"formula": "KSb2Cl7", "space_group": "P-1", "property": "Mössbauer parameters", "of": {"nucleus": "121Sb"}, "method": {"name": "r²SCAN+rVV10", "program": "dft", "known_error": "In our tests its isomer shifts missed 16 measured ones by 0.5 mm/s on average, and its quadrupole couplings missed 83 measured ones of various elements, three of them Sb's, by 10% in the median."}, "notes": ["The parameters are for atoms at rest. Velocities are for the γ ray of 37.13 keV. The coupling is eQVzz, for the ground level's tabulated quadrupole moment Q of −543 mb (Stone, IAEA, INDC(NDS)-0833, 2021). A site's number counts its element's sites in the structure's order.", "The isomer shift is against InSb, from the density at the nucleus by a straight line that is fitted to the measured shifts of 16 sites. In our tests that line put InSb itself at +0.47 mm/s, and not at zero. How well it ranks similar crystals hasn't been tested.", "Spin–orbit coupling is left out, which can move the gradients at and beside Sb. In our tests it moved some heavy elements' by next to nothing, and Bi's in Bi₂Se₃ by over half.", "The remaining notes are on the crystal's structure and ground state.", "The gap of a halide in r²SCAN+rVV10 is typically 25 to 35% too narrow, by our tests."], "structure": {"cell": {"a": 6.796, "b": 8.86, "c": 10.54, "alpha": 76.22, "beta": 74.95, "gamma": 72.85}, "sites": [["K", "2i", 0.0848, 0.1779, 0.1385], ["Sb", "2i", 0.2937, 0.6424, 0.1537], ["Sb", "2i", 0.4695, 0.2521, 0.5031], ["Cl", "2i", 0.0859, 0.2564, 0.81], ["Cl", "2i", 0.2534, 0.501, 0.9839], ["Cl", "2i", 0.2215, 0.3349, 0.3377], ["Cl", "2i", 0.2585, 0.8524, 0.3291], ["Cl", "2i", 0.2962, 0.9501, 0.6236], ["Cl", "2i", 0.3365, 0.8718, 0.9764], ["Cl", "2i", 0.3231, 0.565, 0.6362]], "relaxed_in": "r²SCAN+rVV10", "starting_structure": "a guess, made by putting other elements into another crystal's structure, and relaxing or resizing it with learned potentials"}, "values": {"sites": {"Sb1": {"isomer_shift_mm_per_s": -7.98, "quadrupole_coupling_mm_per_s": 7.86, "Vzz_1e21_V_per_m2": -17.9, "asymmetry": 0.2, "Vzz_axis": "at 46° to its shortest bond (to Cl)"}, "Sb2": {"isomer_shift_mm_per_s": -7.91, "quadrupole_coupling_mm_per_s": 7.96, "Vzz_1e21_V_per_m2": -18.1, "asymmetry": 0.18, "Vzz_axis": "at 43° to its shortest bond (to Cl)"}}, "mean_isomer_shift_mm_per_s": -7.95}, "ground_state": {"method": "r²SCAN+rVV10", "program": "dft", "energy_above_hull_meV_per_atom": 2, "magnetic_order": "none"}, "notes_on_the_results": {"notes": ["By Löwdin's projections, Sb1's valence shell holds 1.89 s and 2.00 p electrons, of which the p orbital along the axis of Vzz holds 0.76 electrons, and the two across it 0.62 each on average; Sb2's valence shell holds 1.89 s and 1.99 p electrons, of which the p orbital along the axis of Vzz holds 0.75 electrons, and the two across it 0.62 each on average. These counts move charge from anions to cations, so they compare only between sites with like neighbours, and to about 0.03 electron. In our tests an imbalance of under 0.2 electron followed the gradient poorly. In a few test crystals an s electron was worth about −19 mm/s of shift, and a p electron +1."]}, "run_times": {"this_property": ["r²SCAN+rVV10 single point with electric field gradients (20 atoms, 72 k-points): 16 s on 16 vCPUs (AMD EPYC).", "r²SCAN+rVV10 single point (20 atoms, 72 k-points): 27 s on 16 vCPUs (AMD EPYC).", "Together these used 11 vCPU-minutes."]}}